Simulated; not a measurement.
{"formula": "Co3Ge", "space_group": "P6_3/mmc", "property": "magnetic ordering temperature, exchange couplings and magnons", "method": {"name": "r²SCAN linear response, with a classical Monte Carlo", "program": "The DFT code and UppASD 6.0.2"}, "notes": ["The spins are turned slightly, with all the electrons free to relax, and the energy is mapped on E = −Σ J e·e over pairs of unit vectors, so a positive J favours parallel spins.", "The response is on a k-mesh of 1,200 points, with 92 empty bands and a smearing of 0.1 eV.", "The model leaves out anisotropy, which can hold a collinear order against a small gain.", "The Curie–Weiss temperature is much rougher than an ordering temperature, and can have the wrong sign where couplings compete.", "A coupling's neighbours are the number of such pairs that an atom of its first site has, on average.", "The remaining notes are on the crystal's structure and ground state.", "r²SCAN puts the magnetic metals Cr, Fe and Co too low in energy beside many of their compounds, so one that has been made can seem unstable, most of all where that element is among its competing phases.", "r²SCAN can give a metal moments that are too large, or that the real one lacks, and can choose the wrong order."], "caution": "The crystal's structure or ground state is in some doubt; see the notes after the results.", "structure": {"cell": {"a": 5.019, "c": 4.137}, "sites": [["Co", "6h", 0.8337, 0.6674, 0.25], ["Ge", "2c", "1/3", "2/3", 0.25]], "relaxed_in": "r²SCAN", "starting_structure": "a calculated one from the Open Quantum Materials Database"}, "values": {"curie_temperature_K": null, "mean_field_temperature_K": null, "curie_weiss_temperature_K": 896, "model_keeps_the_order": false, "magnon_bandwidth_meV": null, "mean_spins_with_what_they_induce_μB": {"Co": 1.45}, "chief_couplings": [{"pair": "Co–Co", "distance_Å": 2.52, "neighbours": 8, "J_meV": {"from": 28.5, "to": 42.1}}, {"pair": "Co–Co", "distance_Å": 3.56, "neighbours": 2, "J_meV": -4.7}, {"pair": "Co–Co", "distance_Å": 3.56, "neighbours": 4, "J_meV": -2.4}, {"pair": "Co–Co", "distance_Å": 4.14, "neighbours": 2, "J_meV": -1.0}, {"pair": "Co–Co", "distance_Å": 4.35, "neighbours": 12, "J_meV": 2.0}, {"pair": "Co–Co", "distance_Å": 5.02, "neighbours": 4, "J_meV": -4.7}, {"pair": "Co–Co", "distance_Å": 5.02, "neighbours": 2, "J_meV": 0.6}, {"pair": "Co–Co", "distance_Å": 6.15, "neighbours": 2, "J_meV": 2.3}, {"pair": "Co–Co", "distance_Å": 6.15, "neighbours": 4, "J_meV": -0.7}, {"pair": "Co–Co", "distance_Å": 6.5, "neighbours": 8, "J_meV": -1.2}, {"pair": "Co–Co", "distance_Å": 6.5, "neighbours": 4, "J_meV": 0.0}, {"pair": "Co–Co", "distance_Å": 6.64, "neighbours": 4, "J_meV": -2.4}, {"pair": "Co–Co", "distance_Å": 6.64, "neighbours": 12, "J_meV": -0.7}]}, "ground_state": {"method": "r²SCAN", "program": "dft", "energy_above_hull_meV_per_atom": 117, "magnetic_order": "ferromagnetic", "kind_of_order_is_decided_in_this_method": false}, "notes_on_the_results": {"notes": ["In this calculation it is a metal.", "All of one atom's couplings add up to: Co +232 meV. The model fades them out between 7 and 14 Å, and each sum is of the faded ones, though the chief couplings are given whole.", "Cooled in UppASD, the model ends in a spiral with a period of about 26 Å, 1.7 meV per spin below this order. That gain is 1.4% of the cooled state's energy. In that state the Co–Co pairs at 2.52 Å that are parallel in this order have a mean cosine of +0.94, and the Co–Co pairs at 6.64 Å that are parallel in this order have a mean cosine of +0.47.", "In a classical Monte Carlo (UppASD) the cooled state orders at 514 K, against 909 K in mean field. Since that state isn't the collinear order that was calculated, neither of its temperatures is given as a value.", "The remaining notes are on the crystal's structure and ground state.", "Another structure of this formula, one built by analogy with a form of Fe₃Ge, in space group Fm-3m, lies 83 meV per atom below the crystal.", "The magnetic order is undecided, since the lowest states are too close to rank with confidence."]}, "run_times": {"this_property": ["r²SCAN single point (8 atoms, 189 k-points, spin-polarised, light settings): 13 s on 4 vCPUs (Intel Xeon).", "r²SCAN single point with exchange couplings (8 atoms, 1,200 k-points, spin-polarised): 72 min on 16 vCPUs (Intel Xeon).", "UppASD, classical Heisenberg Monte Carlo temperature scan with the model's ground state (6 spins and 2,316 couplings per cell, supercells of some thousands of spins): 1.9 min on 16 vCPUs (AMD EPYC).", "Together these used 20 vCPU-hours."]}}